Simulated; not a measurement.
{"formula": "ZnInGaO4", "space_group": "R3m", "property": "a dopant's or impurity's charge states, levels and formation energy", "of": {"defect": "V on Zn's site"}, "series": ["Guests on Zn's site in ZnInGaO4 (R3m)", "V on Zn's site in different crystals"], "results": {"r²SCAN": {"method": {"name": "r²SCAN supercell at one k-point, searched from several starting structures in PBEsol, corrected for its size, and set against HSE06's band edges, with the energies of the states that are stable or nearly so from a larger supercell of 175 atoms", "program": "VASP 6.6.1 for the supercells and the alignment of the band edges, and our DFT code for the host's permittivities, gap in HSE06 and competing phases, with our own scripts for the search, the relaxations and the size correction", "known_error": "As it's run here, against 45 measured levels of 3d metals on a site (19 in Si or Ge), this method was 0.21 eV off on average, or 17% of the gap (101% at worst), and mostly too high, where guessing mid-gap is 24% off. Any that it didn't find in the gap (8) count as at its edge. That missed our pass mark, since it often mistook the change from one guest to another. As it's run here, 30 levels of 3d metals were 0.19 eV from measured ones on average, or 22% of their mean depth, and mostly too high. Any that it didn't find in the gap (1) count as at its edge. The tests of the method as it's run here weren't blind: the calculation, and our rules for which values count, were refined after results on those cases had been seen, though nothing was fitted to them. With earlier builds and no larger supercell, a blind test passed our mark on 28 levels of Ti to Cu, nearly all in tetrahedral semiconductors, whose depths were 0.18 eV from measured ones on average (21% of the mean depth), though both in gaps of over 3.5 eV were 0.8 eV too high. Formation energies were checked only for 8 interstitial 3d metals in Si, and were 0.43 eV (16%) from measured ones on average, and mostly too low.", "formation_energies": "They are VASP's, all lowered by 0.32 eV, which is our DFT code's difference from it on single points at a charge of +3, each with its own elements. That is because VASP's PAW files here are lighter. At a charge of +1 the shifted energy still lies about 0.22 eV below our DFT code's. The codes' difference can change with the guest's valence and bonds, so at another charge most of that shift may not apply."}, "values": {"host_band_gap_in_HSE06_eV": 3.03, "stable_charges": [3, 2, 1, 0], "further_charges_may_be_stable": true, "transition_levels": [{"charges": "+3/+2", "above_valence_band_eV": 1.83, "below_conduction_band_eV": 1.19}, {"charges": "+2/+1", "above_valence_band_eV": 2.29, "below_conduction_band_eV": 0.74}, {"charges": "+1/0", "above_valence_band_eV": null, "below_conduction_band_eV": null}], "formation_energy_with_fermi_level_at_valence_band_top_eV": {"+3": -7.03, "+2": -5.19, "+1": -2.9, "0": null}, "formation_energy_with_fermi_level_in_mid_gap_eV": -2.49, "growth_for_these_energies": {"favours_the_defect": "most", "chemical_potentials_from_elements_at_0_K_eV": {"V": -2.22, "Zn": -0.21}, "in_equilibrium_with": ["the phases into which the crystal would decompose, in its place", "solid InO from Alexandria", "solid ZnO from the Materials Project", "solid In₂O₃ from the Materials Project", "solid ZnV₂O₄ from the Materials Project"]}, "unpaired_electrons": {"+3": 0, "+2": 1, "+1": 2}, "capture_of_a_carrier": {"charge_before": 2, "captures": "hole", "zero_phonon_line_eV": 1.83, "relaxation_energy_eV": 1.05, "mean_phonon_energy_meV": 67, "huang_rhys_factor": 15.7, "classical_barrier_to_nonradiative_capture_eV": 0.15, "emission_peak_if_radiative_eV": 0.79, "emission_width_at_300_K_eV": 0.67}}, "bader_charges": {"method": "Bader's partition of r²SCAN's density in our DFT code, on VASP's structures and spins, in units of e. They are usually much smaller than formal charges.", "by_the_cell's_charge": {"+3": {"guest": 2.3, "atom_that_it_replaces": 1.32, "nearest_neighbours": [{"element": "O", "count": 4, "mean_charge": -1.12, "in_the_perfect_crystal": -1.31}]}, "+2": {"guest": 2.14, "atom_that_it_replaces": 1.32, "nearest_neighbours": [{"element": "O", "count": 4, "mean_charge": -1.22, "in_the_perfect_crystal": -1.31}]}, "+1": {"guest": 1.89, "atom_that_it_replaces": 1.32, "nearest_neighbours": [{"element": "O", "count": 5, "mean_charge": -1.3, "in_the_perfect_crystal": -1.31}]}}}, "second_code": {"method": "Our DFT code repeated the stable states in r²SCAN as single points on VASP's structures and spins, with its own PAW files and its own energies of the elements. It then searched each for a lower electronic state, with the spin free and the atoms held. The structures, the band edges, any change in a larger supercell and any hydrogen-like estimate are taken from the first calculation, so those aren't checked.", "levels_above_valence_band": {"(+3/+2)": {"VASP_eV": 1.83, "dft_eV": 1.96, "difference_as_percent_of_the_gap": 4.0}, "(+2/+1)": {"VASP_eV": 2.29, "dft_eV": 2.39, "difference_as_percent_of_the_gap": 3.3}}, "formation_energy_from_the_elements_in_mid_gap": {"VASP_eV": -4.18, "dft_eV": -4.5, "difference_as_percent": -7.7}, "search_by_charge": {"+3": "It found no state more than 0.05 eV lower.", "+2": "It found no state more than 0.05 eV lower.", "+1": "It found no state more than 0.05 eV lower."}}, "g0w0": {"method": "Our DFT code ran G₀W₀ from r²SCAN, without spin–orbit coupling, on the host's own cell, with a k-mesh of 9×9×3, and on the defect's closed shells, with the supercell's 63 sites and one k-point. A closed shell's quasiparticle gives the level with the atoms held, and our own code corrects that for the cell's size, taking its charge as a point. VASP's energy of the relaxation that follows is added where an electron leaves, and subtracted where one arrives. A level that takes several electrons at once is the mean of its steps. These levels weren't converged in the cell's size or checked against measurements, and a d or f level can depend strongly on the functional from which G₀W₀ starts.", "host's_gap_eV": 3.63, "levels": {"(+3/+2)": {"r²SCAN's_level_as_percent_of_HSE06's_gap": 61, "G₀W₀'s_level_above_its_valence_band_eV": 2.02, "as_percent_of_its_gap": 56, "steps": [{"from_charge": 3, "to_charge": 2, "G₀W₀'s_level_with_the_atoms_held_eV": 2.84, "r²SCAN's_relaxation_energy_eV": 0.96, "change_in_a_larger_supercell_eV": 0.15}]}}}}, "HSE06": {"method": {"name": "HSE06 supercell at one k-point, with the atoms relaxed from where r²SCAN left them after a search in PBEsol, and corrected for its size, with r²SCAN's changes of energy in a larger supercell of 175 atoms", "program": "Our DFT code, after the semilocal runs in VASP 6.6.1, with our own scripts for the search, the relaxations and the size correction", "known_error": "As it's run here, against 45 measured levels of 3d metals on a site (19 in Si or Ge), this method was 0.18 eV off on average, or 16% of the gap (101% at worst), where guessing mid-gap is 24% off. Any that it didn't find in the gap (7) count as at its edge. That missed our pass mark, since it often mistook the change from one guest to another. As it's run here, 30 levels of 3d metals were 0.18 eV from measured ones on average, or 21% of their mean depth. Any that it didn't find in the gap (5) count as at its edge. The tests of the method as it's run here weren't blind: the calculation, and our rules for which values count, were refined after results on those cases had been seen, though nothing was fitted to them."}, "values": {"host_band_gap_eV": 3.06, "stable_charges": [3, 2, 1, 0], "further_charges_may_be_stable": true, "transition_levels": [{"charges": "+3/+2", "above_valence_band_eV": 1.57, "below_conduction_band_eV": 1.49}, {"charges": "+2/+1", "above_valence_band_eV": 2.07, "below_conduction_band_eV": 0.98}, {"charges": "+1/0", "above_valence_band_eV": null, "below_conduction_band_eV": null}], "capture_of_a_carrier": {"charge_before": 2, "captures": "hole", "zero_phonon_line_eV": 1.57, "relaxation_energy_eV": 1.27, "mean_phonon_energy_meV": 69, "huang_rhys_factor": 18.4, "classical_barrier_to_nonradiative_capture_eV": 0.02, "emission_peak_if_radiative_eV": null, "emission_width_at_300_K_eV": null}}}, "DD-RSH-CAM": {"method": {"name": "DD-RSH-CAM supercell at one k-point, with the atoms relaxed from where r²SCAN left them after a search in PBEsol, and corrected for its size, with r²SCAN's changes of energy in a larger supercell of 175 atoms", "program": "Our DFT code, after the semilocal runs in VASP 6.6.1, with our own scripts for the search, the relaxations and the size correction", "known_error": "As it's run here, against 42 measured levels of 3d metals on a site (19 in Si or Ge), this method was 0.23 eV off on average, or 19% of the gap (89% at worst), where guessing mid-gap is 24% off. Any that it didn't find in the gap (7) count as at its edge. That missed our pass mark, since it often mistook the change from one guest to another. It gave no value for 3 more. As it's run here, 27 levels of 3d metals were 0.44 eV from measured ones on average, or 51% of their mean depth. We count that as a miss. Any that it didn't find in the gap (7) count as at its edge. It gave no value for 3 more, which may be the harder ones. The tests of the method as it's run here weren't blind: the calculation, and our rules for which values count, were refined after results on those cases had been seen, though nothing was fitted to them."}, "values": {"host_band_gap_eV": 4.49, "stable_charges": [3, 2, 1, 0], "further_charges_may_be_stable": true, "transition_levels": [{"charges": "+3/+2", "above_valence_band_eV": 2.06, "below_conduction_band_eV": 2.42}, {"charges": "+2/+1", "above_valence_band_eV": 2.58, "below_conduction_band_eV": 1.91}, {"charges": "+1/0", "above_valence_band_eV": null, "below_conduction_band_eV": null}], "capture_of_a_carrier": {"charge_before": 3, "captures": "electron", "zero_phonon_line_eV": 2.42, "relaxation_energy_eV": 1.35, "mean_phonon_energy_meV": 89, "huang_rhys_factor": 15.1, "classical_barrier_to_nonradiative_capture_eV": 0.22, "emission_peak_if_radiative_eV": 1.08, "emission_width_at_300_K_eV": 0.84}}}}, "agreement": "The functionals r²SCAN, HSE06 and DD-RSH-CAM agree that this defect can turn positive (a donor level), and that it is stable at a charge of +3, +2, +1 and 0. A level counts here however deep it is, and needn't dope the crystal. Further charges may be stable in each. Of the levels that can be compared, (+2/+1) differs most: r²SCAN, HSE06 and DD-RSH-CAM put it 76%, 68% and 57% of the way up their gaps, and differ by 19% of the gap. Levels that aren't settled in r²SCAN, HSE06 and DD-RSH-CAM are left out of this comparison, and may differ more. These results aren't independent: the hybrids start from r²SCAN's structures and spins, or from each other's, and try no other charge, and r²SCAN takes HSE06's band edges.", "formation_energy_from_the_elements_in_mid_gap": {"about": "The guest comes from its element at 0 K, and any atom that it replaces returns to its own, so no compound limits their chemical potentials. The Fermi level is in the middle of HSE06's gap, and each method has its own lowest charge there. The elements have r²SCAN's structures and magnetic orders in each method, but for weak moments and moves worth under 0.05 eV, and any change that r²SCAN found in a larger supercell is added in each. Unless it's noted otherwise, the r²SCAN and rev-vdW-DF2 values are VASP's, shifted by our DFT code's difference from it on single points in r²SCAN. The HSE06 value comes from the same code and supercells as its levels, with no dispersion forces. The rev-vdW-DF2 value comes from single points in VASP on r²SCAN's structures and spins, at each charge within 0.5 eV of the lowest in r²SCAN. HSE06's and rev-vdW-DF2's formation energies haven't been checked against measurements. HSE06's value rests on elemental V, and a hybrid is poorly suited to a metal with partly filled d bands. The shift of VASP's values is 0.32 eV downwards.", "r²SCAN": {"program": "VASP, shifted towards our DFT code", "charge": 3, "energy_eV": -4.5}, "HSE06": {"program": "our DFT code", "charge": 3, "energy_eV": -4.51, "by_charge_with_fermi_level_at_valence_band_top_eV": {"+3": -9.1, "+2": -7.53, "+1": -5.45}}, "rev-vdW-DF2": {"program": "VASP, shifted towards our DFT code", "charge": 3, "energy_eV": -4.5}, "agreement": {"on_the_sign": "they agree", "spread_eV": 0.01, "spread_as_percent_of_the_mean_size": 0}}, "explaining_quantities": {"about": "These are for the first supercell, and the charges that came out stable, except those whose energy is only an estimate. Each functional relaxes from the last one's structure, and stops once it's predicted to gain under 8 meV more (16 in r²SCAN, after its first step), so distances may be a few hundredths of an Å off its own minimum, or still the last one's. One k-point can split bonds that should be equal, by as much as 6% for a soft centre in a narrow gap, and so a splitting of that size doesn't show a real distortion. A guest's move off its site may be false too. Orbitals are Kohn–Sham ones at the supercell's one k-point, which misses the band edges, and count from that functional's own valence-band top with no correction for the cell's charge, so they aren't transition levels. The nearest atoms needn't all be bonded.", "host_band_edges_on_r²SCAN's_structure_with_the_mean_potentials_aligned": {"r²SCAN": {"valence_band_top_eV": 0.0, "conduction_band_bottom_eV": 1.76}, "HSE06": {"valence_band_top_eV": -0.96, "conduction_band_bottom_eV": 2.07}}, "host_static_permittivity_in_r²SCAN_principal_values": [9.4, 9.4, 13.0], "r²SCAN": {"moments_and_shares": "within VASP's atomic spheres", "nearest_atoms_of_the_replaced_atom_Å": {"O": [1.97, 1.99, 1.99, 1.99]}, "by_charge": {"+3": {"nearest_atoms_Å": {"O": [1.74, 1.75, 1.75, 1.77]}, "guest_off_its_site_Å": 0.01, "largest_move_of_a_host_atom_Å": 0.28, "the_cell's_moment_μB": 0, "highest_filled_orbital": {"eV": -0.33, "percent_on_the_guest": 0}, "lowest_empty_orbital": {"eV": 1.92, "percent_on_the_guest": 77}}, "+2": {"nearest_atoms_Å": {"O": [1.8, 1.83, 1.85, 1.9, 2.23]}, "guest_off_its_site_Å": 0.11, "largest_move_of_a_host_atom_Å": 0.18, "the_cell's_moment_μB": 1, "moment_on_the_guest_μB": 0.96, "highest_filled_orbital": {"eV": 1.22, "percent_on_the_guest": 77}, "lowest_empty_orbital": {"eV": 2.03, "percent_on_the_guest": 80}}, "+1": {"nearest_atoms_Å": {"O": [1.92, 1.93, 1.93, 2.01, 2.2]}, "guest_off_its_site_Å": 0.14, "largest_move_of_a_host_atom_Å": 0.17, "the_cell's_moment_μB": 2, "moment_on_the_guest_μB": 1.83, "highest_filled_orbital": {"eV": 1.72, "percent_on_the_guest": 83}, "lowest_empty_orbital": {"eV": 2.66, "percent_on_the_guest": 2}}}}, "HSE06": {"moments_and_shares": "Hirshfeld's and Voronoi's, in our DFT code", "nearest_atoms_of_the_replaced_atom_Å": {"O": [1.98, 2.0, 2.0, 2.0]}, "by_charge": {"+3": {"nearest_atoms_Å": {"O": [1.72, 1.72, 1.73, 1.74]}, "guest_off_its_site_Å": 0.04, "largest_move_of_a_host_atom_Å": 0.33, "the_cell's_moment_μB": 0, "highest_filled_orbital": {"eV": -0.29, "percent_on_the_guest": 0}, "lowest_empty_orbital": {"eV": 3.67, "percent_on_the_guest": 66}}, "+2": {"nearest_atoms_Å": {"O": [1.77, 1.8, 1.83, 1.88]}, "guest_off_its_site_Å": 0.12, "largest_move_of_a_host_atom_Å": 0.21, "the_cell's_moment_μB": 1, "moment_on_the_guest_μB": 0.92, "highest_filled_orbital": {"eV": 0.85, "percent_on_the_guest": 60}, "lowest_empty_orbital": {"eV": 3.89, "percent_on_the_guest": 36}}, "+1": {"nearest_atoms_Å": {"O": [1.91, 1.91, 1.91, 2.0, 2.21]}, "guest_off_its_site_Å": 0.14, "largest_move_of_a_host_atom_Å": 0.18, "the_cell's_moment_μB": 2, "moment_on_the_guest_μB": 1.8, "highest_filled_orbital": {"eV": 1.44, "percent_on_the_guest": 70}, "lowest_empty_orbital": {"eV": 4.0, "percent_on_the_guest": 1}}}}, "DD-RSH-CAM": {"moments_and_shares": "Hirshfeld's and Voronoi's, in our DFT code", "nearest_atoms_of_the_replaced_atom_Å": {"O": [1.99, 2.0, 2.0, 2.0]}, "by_charge": {"+3": {"nearest_atoms_Å": {"O": [1.7, 1.7, 1.7, 1.72]}, "guest_off_its_site_Å": 0.08, "largest_move_of_a_host_atom_Å": 0.36, "the_cell's_moment_μB": 0, "highest_filled_orbital": {"eV": -0.21, "percent_on_the_guest": 0}, "lowest_empty_orbital": {"eV": 5.34, "percent_on_the_guest": 3}}, "+2": {"nearest_atoms_Å": {"O": [1.76, 1.79, 1.83, 1.88]}, "guest_off_its_site_Å": 0.12, "largest_move_of_a_host_atom_Å": 0.22, "the_cell's_moment_μB": 1, "moment_on_the_guest_μB": 0.95, "highest_filled_orbital": {"eV": 0.21, "percent_on_the_guest": 36}, "lowest_empty_orbital": {"eV": 5.39, "percent_on_the_guest": 2}}, "+1": {"nearest_atoms_Å": {"O": [1.91, 1.91, 1.92, 1.99, 2.21]}, "guest_off_its_site_Å": 0.13, "largest_move_of_a_host_atom_Å": 0.18, "the_cell's_moment_μB": 2, "moment_on_the_guest_μB": 1.83, "highest_filled_orbital": {"eV": 0.66, "percent_on_the_guest": 53}, "lowest_empty_orbital": {"eV": 5.47, "percent_on_the_guest": 1}}}}}, "structure": {"host": {"relaxed_in": "r²SCAN", "relaxed_by": "our DFT code", "cell": {"a": 3.311, "c": 25.765}, "sites": [["Zn", "3a", 0, 0, 0], ["In", "3a", 0, 0, 0.2157], ["Ga", "3a", 0, 0, 0.4317], ["O", "3a", 0, 0, 0.0977], ["O", "3a", 0, 0, 0.3553], ["O", "3a", 0, 0, 0.5074], ["O", "3a", 0, 0, 0.9235]], "starting_structure": "a calculated one from the Materials Project"}, "defect_in_r²SCAN": {"supercell_vectors_Å": [[-4.966, -8.601, 0.0], [4.966, -8.601, 0.0], [-1.655, -4.779, 8.588]], "the_16_nearest_atoms_from_the_guest_by_charge_Å": {"+3": [["O", -1.48, -0.84, 0.38], ["O", -0.02, 1.7, 0.38], ["O", 1.47, -0.85, 0.4], ["O", 0.0, 0.0, -1.77], ["O", 0.0, 0.0, 2.35], ["Ga", -0.01, 1.9, 2.67], ["Ga", -1.65, -0.94, 2.67], ["Ga", 1.64, -0.95, 2.7], ["Zn", 3.35, 0.04, -0.03], ["Zn", 1.64, -2.92, -0.03], ["Zn", 1.72, 2.9, 0.04], ["Zn", -1.65, -2.94, 0.04], ["Zn", -1.74, 2.91, -0.02], ["Zn", -3.4, 0.05, -0.02], ["In", -0.01, 1.95, -3.02], ["In", -1.7, -0.97, -3.02]], "+2": [["O", 1.55, -0.86, 0.33], ["O", -1.59, -0.82, 0.36], ["O", -0.06, 1.81, 0.39], ["O", -0.02, 0.02, -1.9], ["O", 0.0, 0.0, 2.23], ["Ga", -0.02, 1.94, 2.49], ["Ga", -1.68, -0.93, 2.52], ["Ga", 1.65, -0.93, 2.54], ["Zn", 1.63, -2.89, -0.12], ["Zn", -1.68, -2.88, -0.07], ["Zn", 3.34, 0.07, -0.14], ["Zn", 1.66, 2.91, -0.06], ["Zn", -3.39, 0.07, -0.13], ["Zn", -1.73, 2.93, -0.11], ["In", -0.02, 1.95, -3.09], ["In", -1.69, -0.93, -3.1]], "+1": [["O", -0.01, 1.88, 0.39], ["O", -1.64, -0.93, 0.39], ["O", 1.64, -0.94, 0.39], ["O", 0.01, 0.0, -2.01], ["O", 0.01, -0.01, 2.2], ["Ga", -1.66, -0.96, 2.43], ["Ga", 0.0, 1.92, 2.43], ["Ga", 1.68, -0.97, 2.44], ["Zn", 1.66, -2.9, -0.15], ["Zn", 3.34, 0.01, -0.15], ["Zn", -1.65, -2.9, -0.12], ["Zn", 1.69, 2.88, -0.12], ["Zn", -1.69, 2.89, -0.15], ["Zn", -3.35, 0.02, -0.15], ["In", -1.65, -0.96, -3.13], ["In", 0.0, 1.91, -3.13]]}}}, "notes": {"on all the methods": ["Charges from +3 to +1 were calculated, in a supercell of 63 atoms whose images lie 9.9 Å apart. There, at one mean-value k-point, away from Γ, VASP relaxed 27 defect structures with PBEsol, and then, with r²SCAN, the best at each charge that the defect held. A relaxation stops, often at its first step in the second functional, once it is predicted to gain under 4 meV more in the first or 8 meV in the second (16 after its first step), and that gain is counted. One that runs out of steps may have up to 50 meV left. The size correction (after Kumagai and Oba) uses a static permittivity of 9.4 to 13.0 by axis. Of the structures in PBEsol, 12 began from random distortions, at charges of +3, +2 and +1. Where PBEsol left other forms near the best there, the lowest few were relaxed in r²SCAN too. That stage found no clearly lower state that is counted.", "Only the nearest neighbours are listed, so longer bonds may be left out.", "Every value leaves out spin–orbit coupling, which in r²SCAN narrows the host's gap by 0.02 eV (1%).", "The host was relaxed with its symmetry kept. On a coarser k-mesh that both codes took, VASP's gap with the supercell's PAW files differs from our DFT code's in HSE06 by −0.051 eV (−1.7%), and in DD-RSH-CAM by −0.065 eV (−1.5%). The conduction-band bottom is set by our DFT code's gap, so depths below it from VASP's cells would change by as much against VASP's own.", "DD-RSH-CAM's share of exact exchange comes from the electronic permittivity in r²SCAN, and wasn't made self-consistent. Fitted to the screening in the random-phase approximation on r²SCAN's bands, its inverse range is 1.45 Å⁻¹.", "The search can still miss a lower structure. In 91 settled defects of a random sample, twelve further random starting structures at each charge that they held lowered the least energy at some Fermi level by over 0.1 eV in 11, in r²SCAN's first supercell. The median of those falls was 0.4 eV (17% of the gap), and the largest 1.9 eV. Counting unstable charges too, 27 of 424 states fell by over 0.1 eV. This record's values include no such further random structures.", "To scale any error here, 0.1 eV is 3.3% of this crystal's gap in HSE06. The tests and other runs of ours that the methods' notes cite mostly used earlier builds of the programs."], "on r²SCAN": ["Aligned by the mean electrostatic potential, HSE06's valence-band top lies 0.96 eV below r²SCAN's, and its conduction-band bottom 0.32 eV above r²SCAN's, whose gap is 1.76 eV with the supercell's settings. Unless it is said below, a deep level stays put while those edges move, so its depth changes by that edge's shift.", "With r²SCAN, VASP also relaxed the states that are stable or nearly so in a larger supercell, of 175 atoms whose images lie 12.8 Å apart, and corrected them likewise. That changed their energies by −0.20 eV at +3, −0.05 eV at +2 and −0.03 eV at +1. The results include those changes, while the structures and the relaxation that follows a capture are the first cell's. Any other charge takes the change of the nearest one that was repeated. Counting from the valence-band top, the first cell alone gave (+3/+2) at 1.69 eV; (+2/+1) at 2.26 eV; (+1/0) not settled. A still larger cell might move (+3/+2) and the formation energy by up to as much again, either way.", "The level (+1/0) isn't given: a further electron may well be held like the one before it, but this method can't show how deeply. It isn't known whether the defect can turn negative.", "At a charge of +3, it has 4 O at 1.74 to 1.77 Å, where Zn had 4 O at 1.99 Å. At a charge of +2, with one unpaired electron and 91% of the atoms' spin on one V, it has 4 O at 1.80 to 1.90 Å, where Zn had 4 O at 1.99 Å. At a charge of +1, with two unpaired electrons and 95% of the atoms' spin on one V, it has 5 O at 1.92 to 2.20 Å, where Zn had 4 O at 1.99 Å.", "These energies put the crystal 22 meV per atom above its competing phases of other formulas, which is within the functional's error, so it is taken as level with them, which narrows the chemical potentials' range or fixes them.", "At a charge of +2 the defect can capture a hole from the valence-band top, which frees 1.83 eV. The atoms then move, by 2.2 amu^½ Å in mass-weighted distance, and give 1.05 eV to phonons, so the emission peaks at 0.79 eV. Of that relaxation, 0.38 eV is the correction for the cell's size, mostly for the ions' polarisation beyond it. The motion and its forces are only those within the cell. By the forces that set off that motion, the phonons' mean energy is 67 meV, and so the Huang–Rhys factor is 16. That makes the band 0.62 eV wide at half its height in the cold, and 0.67 eV at 300 K. The two states' parabolas cross 0.15 eV up, which is the classical barrier to capture without light. Any error in HSE06's gap passes into these energies. Stiff modes rule the phonons' mean energy, so the Huang–Rhys factor is a lower bound. This isn't the light of a transition within V's own d or f shells, which wasn't calculated. The hole is taken from its band's edge, though by this method it first traps itself in this crystal, by perhaps 0.25 eV, which would lower the zero-phonon line by as much. In our tests of an earlier version of this method in GaN, emission peaks were 0.15 to 0.9 eV too low, or 4 to 26% of its gap.", "Where V has a partly filled d or f shell, its levels are less sure, since r²SCAN misplaces such a shell.", "These numbers aren't settled, and are only for information. With the Fermi level at the valence-band top, the formation energy came out at 0.09 eV or less at a charge of 0. A bound isn't a run's energy, but that of the next charge with a weakly bound carrier added.", "O₂ is taken as no richer than at 1000 K and 1 bar, and all else is at 0 K. With the Fermi level less than 2.90 eV above the valence-band top its energy is below zero, so it would form until it had pushed the Fermi level back.", "The size correction reaches 1.9 eV in the first supercell, so the energy at a charge of +3 is less sure. HSE06 often makes so wide a gap too narrow, by a few tenths of an eV or, in the widest, by over 2 eV, so levels may lie further from one edge or both than is given, and one just inside the true gap may be missed. The edges' error also passes into the formation energies of charged states, and of those with a shallow or localised carrier.", "The chemical potentials rest on energies at 0 K in r²SCAN, by our DFT code, of the elements, the host and any competing phases, each relaxed within its symmetry and searched for lower magnetic states in small cells. Those phases were picked from lists of known and predicted crystals by earlier calculations and learned potentials' estimates, so one may have been missed. Unmeasured cells that seem to be only the host with a little of the guest weren't counted.", "The potentials depend on a compound of which our lists have no measured structure. If it isn't really so stable, the defect would usually cost less."], "on HSE06": ["Our DFT code then relaxed the perfect cell and three of the defect's structures in HSE06, on the same lattice. The perfect cell's atoms moved by up to 0.01 Å, which gained 0.02 eV, and the defect's structures were given the same moves beforehand. The valence-band top and the gap of 3.06 eV are HSE06's by our DFT code for the crystal's own cell, whose atoms were relaxed likewise, but on a k-mesh and with its symmetry kept. That widened the gap by 0.03 eV.", "At each structure's end our DFT code searched for a lower electronic state, with the net spin free. The atoms were held in that search, so it can miss a state that is lower only once they have moved. For the states that count it found none more than 0.03 eV lower.", "With r²SCAN, VASP also relaxed the states that are stable or nearly so in a larger supercell, of 175 atoms whose images lie 12.8 Å apart, and corrected them likewise. That changed their energies by −0.20 eV at +3, −0.05 eV at +2 and −0.03 eV at +1. HSE06 wasn't run in that cell, and its energies at those charges are given the same changes. A still larger cell might move a level by up to as much again, either way. Any other charge takes the change of the nearest one that was repeated.", "As the Fermi level rises through the gap, the defect's charge goes from +3 to +2, then +1, then 0. (+3/+2) lies 1.57 eV above the valence-band top and 1.49 eV below the conduction-band bottom. (+2/+1) lies 2.07 eV above the valence-band top and 0.98 eV below the conduction-band bottom. (+1/0) isn't settled: at a charge of 0, a further electron may well be held like the one before it, but this method can't show by how much. It isn't known whether the defect can turn negative.", "Counting from the valence-band top, the study from r²SCAN's energies, in HSE06's gap of 3.03 eV on r²SCAN's structure, has (+3/+2) at 1.83 eV; (+2/+1) at 2.29 eV; (+1/0) not settled.", "At a charge of +3, it has 4 O at 1.73 Å, where Zn had 4 O at 1.99 Å. At a charge of +2, with one unpaired electron and 90% of the atoms' spin on one V, it has 4 O at 1.77 to 1.88 Å, where Zn had 4 O at 1.99 Å. At a charge of +1, with two unpaired electrons and 90% of the atoms' spin on one V, it has 5 O at 1.91 to 2.21 Å, where Zn had 4 O at 1.99 Å.", "The defect's own relaxation in HSE06 gained 0.12 eV at +3, 0.06 eV at +2 and 0.03 eV at +1.", "At a charge of +2 the defect can capture a hole from the valence-band top, which frees 1.57 eV. The atoms then move, by 2.7 amu^½ Å in mass-weighted distance, and give 1.27 eV to phonons, so the emission peaks at 0.30 eV. Of that relaxation, 0.42 eV is the correction for the cell's size, mostly for the ions' polarisation beyond it. The motion and its forces are only those within the cell. By the forces that set off that motion, the phonons' mean energy is 69 meV, and so the Huang–Rhys factor is 18. That makes the band 0.70 eV wide at half its height in the cold, and 0.75 eV at 300 K. The two states' parabolas cross 0.02 eV up, which is the classical barrier to capture without light. Any error in HSE06's gap passes into these energies. Stiff modes rule the phonons' mean energy, so the Huang–Rhys factor is a lower bound. This isn't the light of a transition within V's own d or f shells, which wasn't calculated. By these energies so much of what the capture frees goes to phonons that it would hardly give light, so its peak and width are only for information. This hybrid's light, as it's calculated here, wasn't checked against measurement.", "Where V has a partly filled d or f shell, its levels are less sure, since its starting structures and spins come from semilocal functionals, and a hybrid too can misplace such a shell.", "HSE06 often makes so wide a gap too narrow, by a few tenths of an eV or, in the widest, by over 2 eV, so levels may lie further from one edge or both than is given, and one just inside the true gap may be missed."], "on DD-RSH-CAM": ["Our DFT code then relaxed the perfect cell and three of the defect's structures in DD-RSH-CAM, on the same lattice. The perfect cell's atoms moved by up to 0.02 Å, which gained 0.06 eV, and the defect's structures were given the same moves beforehand. The valence-band top and the gap of 4.49 eV are DD-RSH-CAM's by our DFT code for the crystal's own cell, whose atoms were relaxed likewise, but on a k-mesh and with its symmetry kept. That widened the gap by 0.06 eV. DD-RSH-CAM's share of exact exchange falls from 100% at short range to 24% at long range, which is the inverse of the crystal's electronic permittivity, and is half way between at 0.3 Å.", "At each structure's end our DFT code searched for a lower electronic state, with the net spin free. The atoms were held in that search, so it can miss a state that is lower only once they have moved. For the states that count it found none more than 0.03 eV lower.", "With r²SCAN, VASP also relaxed the states that are stable or nearly so in a larger supercell, of 175 atoms whose images lie 12.8 Å apart, and corrected them likewise. That changed their energies by −0.20 eV at +3, −0.05 eV at +2 and −0.03 eV at +1. DD-RSH-CAM wasn't run in that cell, and its energies at those charges are given the same changes. A still larger cell might move a level by up to as much again, either way. Any other charge takes the change of the nearest one that was repeated.", "As the Fermi level rises through the gap, the defect's charge goes from +3 to +2, then +1, then 0. (+3/+2) lies 2.06 eV above the valence-band top and 2.42 eV below the conduction-band bottom. (+2/+1) lies 2.58 eV above the valence-band top and 1.91 eV below the conduction-band bottom. (+1/0) isn't settled: at a charge of 0, a further electron may well be held like the one before it, but this method can't show by how much. It isn't known whether the defect can turn negative.", "Counting from the valence-band top, the study from r²SCAN's energies, in HSE06's gap of 3.0 eV, has (+3/+2) at 1.83 eV; (+2/+1) at 2.29 eV; (+1/0) not settled. That puts (+3/+2) 1.19 eV and (+2/+1) 0.74 eV below HSE06's conduction-band bottom.", "At a charge of +3, it has 4 O at 1.71 Å, where Zn had 4 O at 2.00 Å. At a charge of +2, with one unpaired electron and 91% of the atoms' spin on one V, it has 4 O at 1.76 to 1.88 Å, where Zn had 4 O at 2.00 Å. At a charge of +1, with two unpaired electrons and 92% of the atoms' spin on one V, it has 5 O at 1.91 to 2.21 Å, where Zn had 4 O at 2.00 Å.", "The defect's own relaxation in DD-RSH-CAM gained 0.29 eV at +3, 0.11 eV at +2 and 0.03 eV at +1.", "At a charge of +3 the defect can capture an electron from the conduction-band bottom, which frees 2.42 eV. The atoms then move, by 3.1 amu^½ Å in mass-weighted distance, and give 1.35 eV to phonons, so the emission peaks at 1.08 eV. Of that relaxation, 0.25 eV is the correction for the cell's size, mostly for the ions' polarisation beyond it. The motion and its forces are only those within the cell. By the forces that set off that motion, the phonons' mean energy is 89 meV, and so the Huang–Rhys factor is 15. That makes the band 0.82 eV wide at half its height in the cold, and 0.84 eV at 300 K. The two states' parabolas cross 0.22 eV up, which is the classical barrier to capture without light. Any error in DD-RSH-CAM's gap passes into these energies. Stiff modes rule the phonons' mean energy, so the Huang–Rhys factor is a lower bound. This isn't the light of a transition within V's own d or f shells, which wasn't calculated. This hybrid's light, as it's calculated here, wasn't checked against measurement.", "Where V has a partly filled d or f shell, its levels are less sure, since its starting structures and spins come from semilocal functionals, and a hybrid too can misplace such a shell.", "In our tests on oxides of Zn, Cd or main-group metals, DD-RSH-CAM's gap was usually wider than the measured one, in nine of them by 0.7 eV on average. So this gap may be too wide, and levels may lie nearer one edge or both than is given."]}, "run_times": ["HSE06 single point, with a search for lower states, in our DFT code (63 atoms): 171 s on 8 vCPUs (AMD EPYC).", "HSE06 relaxation, with a search for lower states, in our DFT code (63 atoms): 124 s on 8 vCPUs (AMD EPYC).", "HSE06 band edges of the host in our DFT code (7 atoms): 11 s on 16 vCPUs (AMD EPYC).", "HSE06 relaxation of the host's own cell in our DFT code (7 atoms): 36 s on 8 vCPUs (AMD EPYC).", "HSE06 band edges of the host in our DFT code (7 atoms): 19 s on 8 vCPUs (AMD EPYC).", "HSE06 relaxation, with a search for lower states, in our DFT code, 2 runs (63 atoms): 18 to 20 s each on one H100.", "HSE06 relaxation, with a search for lower states, in our DFT code (63 atoms): 26 s on one H200.", "DD-RSH-CAM single point, with a search for lower states, in our DFT code (63 atoms): 296 s on 8 vCPUs (AMD EPYC).", "DD-RSH-CAM relaxation, with a search for lower states, in our DFT code (63 atoms): 214 s on 8 vCPUs (AMD EPYC).", "DD-RSH-CAM band edges of the host in our DFT code (7 atoms): 19 s on 16 vCPUs (AMD EPYC).", "DD-RSH-CAM relaxation of the host's own cell in our DFT code (7 atoms): 60 s on 8 vCPUs (AMD EPYC).", "DD-RSH-CAM band edges of the host in our DFT code (7 atoms): 63 s on 8 vCPUs (Intel Xeon).", "DD-RSH-CAM relaxation, with a search for lower states, in our DFT code, 3 runs (63 atoms): 37 to 46 s each on one H200.", "HSE06 single point, with a search for lower states, in our DFT code (63 atoms): 12 s on one H100.", "DD-RSH-CAM single point, with a search for lower states, in our DFT code (63 atoms): 35 s on one H200.", "HSE06 single point of a reference in our DFT code, 2 runs (1 to 2 atoms): 21 to 28 s each on 8 vCPUs (AMD EPYC).", "r²SCAN single point, with a search for lower states, in our DFT code, 4 runs (63 atoms): 30 to 150 s each on 8 vCPUs (AMD EPYC).", "r²SCAN single point of a reference in our DFT code, 2 runs (1 to 2 atoms): 3 to 6 s each on 8 vCPUs (AMD EPYC).", "G₀W₀ of the host in our DFT code (7 atoms): 39 s on 16 vCPUs (AMD EPYC).", "G₀W₀ of a doped supercell in our DFT code (63 atoms): 59 s on 16 vCPUs (AMD EPYC)."]}